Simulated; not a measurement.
{"series": "Selective deposition: Ru(PhEt)(Et-chd) [(1-ethyl-1,4-cyclohexadiene)(ethylbenzene)ruthenium], after each inhibitor, on two surfaces. The first is bare TiN(100), and the second is amorphous Si₃N₄ with 4.3 NH₂ and 4.3 NH per nm²", "what_changes": "the inhibitor", "about": "These values are gathered from the members' own records, and the series may have further members that aren't given here. A pair of members is compared in the methods that have both. The methods disagree on it if two put it in opposite orders, each by more than any stated margin, and it's otherwise too close to tell if one is within that margin. Signs are counted likewise. A percentage is null where the mean size is within the margin. Agreement between methods doesn't show that they're right.", "quantities": [{"quantity": "the inhibitor's binding energy on the first clean surface less that on the second, in eV, which is negative where the first binds it more strongly", "methods_and_checks": ["Plane-wave PAW DFT, on periodic slabs. Learned potentials quenched any glass and proposed the poses and paths, and r²SCAN+rVV10 refined the lowest, so it gives the structures, bond lengths and charges. The other functionals' energies are single points on those structures, with hybrids only where the slab has a gap. A lower pose or path may exist, and only a few sorts of first reaction were searched. This method's transition states missed our check against measurements: r²SCAN+rVV10 put 18 of 19, mostly of small molecules on silicon and metals, lower against the gas than experiments do, and was off by 0.38 eV on average (76% of their mean size, or 3.7 decades in a rate at 250 °C), and rev-vdW-DF2 by 0.30 eV (59%). A second check judged r²SCAN+rVV10's mean errors by pass marks that we fixed beforehand. Its measurements are mostly of small molecules, and its desorptions mostly of weakly bound ones, near 200 K. The 55 free-energy barriers to desorption from metals were 22% off, mostly too high, which passes, but is no better than guessing one value for all (rev-vdW-DF2 was 30% off, mostly too low, and misses). Without Au and Ag r²SCAN+rVV10's error is 32%, which would miss. The 31 on bare oxides and graphite were 18% off, which passes (rev-vdW-DF2 was 29% off, and misses). The 20 prefactors of desorption were 1.5 decades off, mostly too high, which only just passes, but is no better than guessing one value for all. The 16 free-energy barriers to a first reaction on metals were 26% off, mostly too low, which misses (rev-vdW-DF2 was 26% off, mostly too low, and misses). The 14 free-energy barriers to a layer's decomposition on metals were 51% off, mostly too high, which misses, and is no better than guessing one value for all (rev-vdW-DF2 was 50% off, and misses). The worst was four times too high, in a perfect layer that left its fragments no free site, and 3 more layers gave no value. The 10 chances that a precursor reacts at a collision were 4.2 decades off, too high in 8, which misses, and is no better than guessing one value for all (rev-vdW-DF2 was 4.0 decades off, too high in 8, and misses). About half of those references are our estimates from the dose that saturates a face, whereas the calculation is for its best site. The 12 chances that H₂ or CH₄ reacts at a collision with a metal were 1.6 decades off, too high in 12, which passes (rev-vdW-DF2 was 1.0 decades off, too high in 10, and passes). The 43 full layers' densities were 27% off, which misses. On metals the outcome was right for 42 of 43 molecules that react on heating, and 18 of 27 that leave whole, which misses. Another 5 of its slowest cases hadn't ended. No rate was checked for a precursor of Mo, Ru or Hf, on a native oxide, or for any precursor on a layer. These are calculated steps on ideal slabs, and no forecast of whether or where a film grows, even where the methods agree. A rule that we built on such steps called 22 of 50 published cases of selective deposition rightly (44%), where always saying “no selectivity” gets 25."], "members": [{"member": "Si(nPr)(OMe)₃ [trimethoxy(propyl)silane]", "note": "Its binding on TiN(100) has these doubts. The bound molecule comes within 2.8 Å of its periodic image, so its energy includes that contact.", "r²SCAN+rVV10": -1.39, "rev-vdW-DF2": -1.11, "optB88-vdW": -1.03}]}]}